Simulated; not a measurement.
{"formula": "V6MoRh5", "space_group": "P2/m", "property": "relaxed structure and formation energy", "method": {"name": "r²SCAN", "program": "dft", "known_error": "On magnetic metals in our tests, it missed measured formation enthalpies by 0.08 eV per atom and volumes by 2% on average. Its competing phases and elements may have used any of our builds. Put on one zero, their energies agreed within 0.13 meV per atom in nine of ten, but about one magnetic run in fifty ended in another state."}, "notes": ["A learned potential took the relaxation's first steps, and DFT finished it. No distortion of lower symmetry was looked for, except any that an order of spins or orbitals brings, so the crystal may be unstable against one.", "The hull is built from a list of measured and predicted phases of these elements, in the same method. Most of those were relaxed by a learned potential and then loosely by DFT, which in a few left the potential's cell as it was.", "In our tests the cohesive energies of 22 transition metals missed by 0.4 eV per atom on average, and a compound carries its elements' errors in proportion.", "The states at the Fermi level are averaged over about 0.1 eV.", "A label such as V1 counts that element's sites, in the structure's order.", "The formation energy is relative to bcc V, bcc Mo and fcc Rh.", "Our list of phases has no other structure of this formula, so none was compared."], "caution": "Some of these results are doubtful; see the notes after them.", "values": {"formation_energy_eV_per_atom": -0.32, "energy_above_hull_meV_per_atom": 77, "cohesive_energy_eV_per_atom": 5.39, "band_gap_eV": 0.0, "states_at_fermi_level_per_eV_per_atom": 0.74, "unenhanced_sommerfeld_coefficient_mJ_per_K2_per_mol_of_atoms": 1.73, "density_g_per_cm3": 9.26, "volume_Å3_per_atom": 13.7, "magnetic_order": "antiferromagnetic", "kind_of_order_is_decided_in_this_method": false, "net_moment_μB_per_formula_unit": 0.0, "dimensions_of_bonding": 3, "is_polar": false, "nearest_neighbours_Å": {"V–V": 2.44, "V–Rh": 2.51, "V–Mo": 2.62}, "neighbours": {"V1": "6 Rh (4 at 2.51 and 2 at 2.64 Å), 2 Mo at 2.62 Å and 6 V at 2.83 to 3.19 Å", "V2": "5 V (1 at 2.44 and 4 at 2.87 to 3.19 Å), 7 Rh at 2.62 to 2.70 Å and 1 Mo at 2.71 Å", "Mo": "8 V (4 at 2.62 and 4 at 2.71 Å) and 6 Rh (2 at 2.87, 2 at 3.02 and 2 at 3.03 Å)", "Rh1": "8 V (4 at 2.64 and 4 at 2.70 Å), 2 Mo at 2.87 Å and 4 Rh (2 at 3.00 and 2 at 3.01 Å)", "Rh2": "8 V at 2.51 to 2.66 Å, 3 Rh (1 at 2.76 and 2 at 2.87 Å) and 2 Mo at 3.02 and 3.03 Å", "Rh3": "8 V at 2.51 to 2.68 Å and 5 Rh at 2.83 to 3.01 Å"}, "lowest_mixture_of_other_formulas": [{"formula": "VRh", "space_group": "Cmmm", "share_of_atoms": 0.792, "formation_energy_eV_per_atom": -0.442, "structure_is_from": "the Materials Project"}, {"formula": "VMo2", "space_group": "I4/mmm", "share_of_atoms": 0.125, "formation_energy_eV_per_atom": -0.131, "structure_is_from": "Alexandria"}, {"formula": "V3Rh", "space_group": "Pm-3n", "share_of_atoms": 0.083, "formation_energy_eV_per_atom": -0.365, "structure_is_from": "the Materials Project"}], "energy_above_that_mixture_meV_per_atom": 77}, "structure": {"cell": {"a": 4.403, "b": 5.748, "c": 6.664, "beta": 102.99}, "sites": [["V", "2i", 0, 0.2458, 0], ["V", "4o", 0.3775, 0.2505, 0.6469], ["Mo", "1d", 0.5, 0, 0], ["Rh", "1e", 0.5, 0.5, 0], ["Rh", "2m", 0.1072, 0, 0.3203], ["Rh", "2n", 0.1061, 0.5, 0.3148]], "relaxed_in": "r²SCAN", "before_relaxation": {"source": "a calculated one from the Alexandria database", "space_group": "P2/m", "cell": {"a": 4.444, "b": 5.767, "c": 6.722, "beta": 103.86}, "sites": [["V", "2i", 0, 0.2458, 0], ["V", "4o", 0.3838, 0.2492, 0.6473], ["Mo", "1d", 0.5, 0, 0], ["Rh", "1e", 0.5, 0.5, 0], ["Rh", "2m", 0.1062, 0, 0.3226], ["Rh", "2n", 0.1003, 0.5, 0.3157]]}}, "notes_on_the_results": {"notes": ["The magnetic order is undecided, since the lowest states are too close to rank with confidence. DFT often gives a metal weak moments that the real one lacks, so this one's may not be real."]}, "run_times": {"relaxation_and_ground_state": ["The learned potential PET-OMat, first guess at the structure, which DFT may not use (12 atoms): 9 s on 4 vCPUs (AMD EPYC).", "r²SCAN single point, 3 runs (12 atoms): from 18 s (270 k-points, light settings) to 60 s (60 k-points, spin-polarised) on 4 vCPUs (Intel Xeon), summing to 1.9 min.", "r²SCAN single point, 48 runs (spin-polarised): from 17 s (12 atoms, 270 k-points, light settings) to 3.0 min (24 atoms, 144 k-points, light settings) on 16 vCPUs, summing to 51 min.", "r²SCAN relaxation, 6 runs (spin-polarised): from 48 s (12 atoms, 270 k-points, 6 steps) to 2.6 min (24 atoms, 112 k-points, 8 steps) on 16 vCPUs (Intel Xeon), summing to 8.5 min.", "r²SCAN single point (12 atoms, 270 k-points, spin-polarised, light settings): 12 min on 16 vCPUs (Intel Xeon).", "r²SCAN single point with band energies (24 atoms, 264 k-points, bands at 216 k-points, spin-polarised): 2.5 min on 16 vCPUs (Intel Xeon).", "Together these used 20 vCPU-hours."]}}